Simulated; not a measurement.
{"formula": "Y2MgSe4", "space_group": "I-42d", "property": "refractive index and optical absorption", "method": {"name": "r²SCAN by independent particles, moved to HSE06's gap, without excitons, local fields, phonons or spin–orbit coupling", "program": "dft", "known_error": "In our tests on 54 crystals with direct gaps over 1.2 eV, it missed the refractive index measured below the gap by 3% on average, while Abbe numbers were about a quarter too high, and absorption near the edge was often only half the measured."}, "notes": ["The onsets share the error of HSE06's gap. In our tests on 150 semiconductors to which it gave 1 to 4 eV, HSE06 missed the measured gap by 0.3 eV on average, and was up to about 1 eV too narrow in ionic ones.", "The remaining notes are on the crystal's structure and ground state.", "The gap in r²SCAN is typically 20 to 30% too narrow, by our tests."], "caution": "Some of these results are doubtful; see the notes after them.", "values": {"refractive_index_at_long_wavelengths": 2.42, "electronic_permittivity": 5.87, "refractive_index_at_589_nm": 2.59, "refractive_index_at_589_nm_by_polarisation": {"across c": 2.58, "along c": 2.62}, "birefringence_at_long_wavelengths": 0.023, "birefringence_at_589_nm": 0.04, "abbe_number": null, "onset_of_direct_absorption_at_1_per_μm_eV": 2.92, "onset_above_band_gap_eV": 0.34, "onset_of_direct_absorption_at_10_per_μm_eV": 3.62, "direct_absorption_at_589_nm_per_μm": 0, "efficiency_of_an_ideal_solar_cell_0.5_μm_thick_by_direct_absorption_percent": 5.2}, "structure": {"cell": {"a": 9.583, "c": 8.411}, "sites": [["Y", "8d", 0.2702, 0.25, 0.125], ["Mg", "4a", 0, 0, 0], ["Se", "16e", 0.0481, 0.2496, 0.36]], "relaxed_in": "r²SCAN", "starting_structure": "a calculated one from the Materials Project"}, "ground_state": {"method": "r²SCAN", "program": "dft", "energy_above_hull_meV_per_atom": 47, "magnetic_order": "none"}, "notes_on_the_results": {"notes": ["Every transition is moved up by 0.44 eV, which makes the least direct gap 2.58 eV, as in HSE06. That is also its band gap.", "The transition across r²SCAN's least direct gap, at Γ, is forbidden or nearly so: its Kane energy 2|p|²/m is under 0.01 eV. The first transition at that point whose mean Kane energy is 1 eV or more lies 0.58 eV higher.", "Direct absorption that is under 1 per μm, but can still matter in a thick piece, begins at the least direct gap of 2.58 eV.", "Some polarisation reaches 1 per μm at 2.80 eV, and at 3.00 eV all of them do, a spread of 0.20 eV. By axis, it is first reached at 3.00 eV across c and 2.80 eV along c.", "Up to 10 eV, the mean ε₂, smoothed by 0.1 eV, has peaks of 8.7 at 4.5 eV, 7.8 at 6.4 eV and 7.7 at 7.2 eV.", "The mean index rises by 0.1561 from 656 to 486 nm, for an Abbe number of 10.2, which doesn't count, since the crystal absorbs at or near those wavelengths.", "Sunlight (AM1.5G) offers 5.3 mA/cm² above the band gap of 2.58 eV, of which a film 500 nm thick on a mirror, with no reflection at its front, absorbs 2.5. With only the radiative loss of a perfect absorber with that gap, a film's efficiency would be 5.2%.", "Spin–orbit coupling, which is left out, narrows the band gap by 0.05 eV, and may move the onsets by as much.", "The remaining notes are on the crystal's structure and ground state.", "The crystal's relaxation moved far from the starting structure.", "Another structure of this formula, one from the Materials Project in space group Fd-3m, lies 45 meV per atom below the crystal."]}, "run_times": {"this_property": ["HSE06 single point with band energies (14 atoms, 3×3×3 k-mesh, bands at 3 k-points): 28 s on 16 vCPUs (Intel Xeon).", "r²SCAN single point with independent-particle optics (14 atoms, 45 k-points, 185 bands, k·p interpolation between the k-points): 2.4 min on 4 vCPUs (Intel Xeon).", "r²SCAN single point with independent-particle optics (14 atoms, 45 k-points, 1 k-point for the optics, 46 empty bands): 37 s on 4 vCPUs (Intel Xeon).", "Together these used 19 vCPU-minutes."]}}